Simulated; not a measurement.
{"formula": "TiTa4Fe5", "space_group": "P4/mmm", "property": "electric field gradients and quadrupole couplings", "method": {"name": "r²SCAN", "program": "dft", "known_error": "In our tests on 74 crystals, none a known magnet or with a U, 83 quadrupole couplings lay typically 10% from the measured ones, but small ones can be far off, and in four salts with nearly degenerate d orbitals Fe's Mössbauer splittings were mostly 1.6 to 3 times too large."}, "notes": ["The gradients are for atoms at rest. Vzz is the tensor's principal value of largest size. A coupling is the size of eQVzz/h, for the isotope's tabulated quadrupole moment Q (Stone, IAEA, INDC(NDS)-0833, 2021). A site's number counts its element's sites in the structure's order.", "Spin–orbit coupling is left out, which can move the gradients at and beside Ta. In our tests it moved some heavy elements' by next to nothing, and Bi's in Bi₂Se₃ by over half.", "The gradients are those of the magnetic state, whose order, uneven filling of the orbitals or slight distortion can give a site a gradient or an asymmetry that the structure's symmetry forbids. Where it makes a site's atoms differ, the largest is given. An NQR line leaves out the hyperfine field of that order, which would split it.", "The remaining notes are on the crystal's structure and ground state.", "r²SCAN puts the magnetic metals Cr, Fe and Co too low in energy beside many of their compounds, so one that has been made can seem unstable, most of all where that element is among its competing phases.", "r²SCAN can give a metal moments that are too large, or that the real one lacks, and can choose the wrong order."], "caution": "Some of these results are doubtful; see the notes after them.", "structure": {"cell": {"a": 3.046, "c": 15.234}, "sites": [["Ti", "1a", 0, 0, 0], ["Ta", "2g", 0, 0, 0.1965], ["Ta", "2g", 0, 0, 0.3988], ["Fe", "1d", 0.5, 0.5, 0.5], ["Fe", "2h", 0.5, 0.5, 0.0983], ["Fe", "2h", 0.5, 0.5, 0.2983]], "relaxed_in": "r²SCAN", "starting_structure": "a calculated one from the Alexandria database"}, "values": {"sites": {"Ti": {"Vzz_1e21_V_per_m2": -0.49, "asymmetry": 0.0, "Vzz_axis": "along c", "isotope": "49Ti", "quadrupole_coupling_size_MHz": 2.96, "highest_NQR_line_MHz": 0.633}, "Ta1": {"Vzz_1e21_V_per_m2": 1.44, "asymmetry": 0.0, "isotope": "181Ta", "quadrupole_coupling_size_MHz": 111, "highest_NQR_line_MHz": 23.7}, "Ta2": {"Vzz_1e21_V_per_m2": 0.36, "asymmetry": 0.0, "isotope": "181Ta", "quadrupole_coupling_size_MHz": 27.7, "highest_NQR_line_MHz": 5.93}, "Fe1": {"Vzz_1e21_V_per_m2": 0.2, "asymmetry": 0.0}, "Fe2": {"Vzz_1e21_V_per_m2": -0.06, "asymmetry": 0.0}, "Fe3": {"Vzz_1e21_V_per_m2": 0.04}}}, "ground_state": {"method": "r²SCAN", "program": "dft", "energy_above_hull_meV_per_atom": 43, "magnetic_order": "ferrimagnetic"}, "notes_on_the_results": {"notes": ["At Ta1, Ta2, Fe1, Fe2 and Fe3, a coarser mesh of k-points may change the gradient by up to a quarter, or by 0.04 × 10²¹ V/m² where it is small.", "At Fe3 the asymmetry comes out as 0.00. Only Vzz is given as a value, and it shows only that the gradient is near zero, since in a metal so small a one may be mostly the k-mesh's noise."]}, "run_times": {"this_property": ["r²SCAN single point with electric field gradients, 2 runs (10 atoms, spin-polarised): 57 s (1,350 k-points) and 92 s (2,888 k-points) on 16 vCPUs (AMD EPYC)."]}}